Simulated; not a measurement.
{"formula": "SrCaBiF2", "space_group": "I4mm", "property": "plasma frequency and Fermi velocity", "method": {"name": "r²SCAN", "program": "The DFT code and BoltzTraP2 26.3.1", "known_error": "In our tests on 28 metals, its plasma frequencies missed the measured ones by 13% in the median and were mostly too high, most of all in the magnets Fe and FeSn, at 1.7 and 2.6 times the measured."}, "notes": ["BoltzTraP2 interpolated the bands from 8846 irreducible k-points. The sums over the Fermi surface are at 300 K, without spin–orbit coupling. The plasma frequency is Drude's, unscreened. All electrons are taken to have one mean free path λ, which isn't calculated. Correlations that make electrons heavier are left out."], "caution": "Some of these results are doubtful; see the notes after them.", "structure": {"cell": {"a": 3.958, "c": 14.033}, "sites": [["Sr", "2a", 0, 0, 0], ["Ca", "2a", 0, 0, 0.3068], ["Bi", "2a", 0, 0, 0.6572], ["F", "4b", 0, 0.5, 0.3952]], "relaxed_in": "r²SCAN", "starting_structure": "a calculated one from the Alexandria database"}, "values": {"plasma_frequency_eV": 4.61, "rms_fermi_velocity_1e5_m_per_s": 11.7, "resistivity_times_mean_free_path_1e-16_ohm_m2": 27.1, "lowest_plasma_frequency_eV": 0.12, "highest_plasma_frequency_eV": 5.64, "resistivity_times_mean_free_path_along_best_axis_1e-16_ohm_m2": 18.1, "resistivity_times_mean_free_path_along_worst_axis_1e-16_ohm_m2": null}, "ground_state": {"method": "r²SCAN", "program": "dft", "energy_above_hull_meV_per_atom": 13, "magnetic_order": "none"}, "notes_on_the_results": {"notes": ["The plasma frequency is 5.64 eV in the ab plane and 0.12 along c, with a root mean square of 4.61. On their own k-mesh, these sums have 0.13 states per eV and atom at the Fermi level.", "The resistivity times λ is 18.1 × 10⁻¹⁶ Ω m² in the ab plane and 30000 along c, with a harmonic mean of 27.1. A product of over 999 isn't given as a value, since it is only rough, and the k-mesh's noise can make it far too low.", "A plasma frequency under 0.2 eV may be mostly the k-mesh's noise."]}, "run_times": {"this_property": ["r²SCAN single point with band energies, 7 runs (5 atoms, 400 k-points): from 14 s (bands at 87 k-points) to 25 s (bands at 320 k-points) on 4 vCPUs (AMD EPYC), summing to 2.4 min.", "r²SCAN single point with band energies, 5 runs (5 atoms, 400 k-points): from 10 s (bands at 525 k-points) to 40 s (bands at 4,423 k-points) on 16 vCPUs (AMD EPYC), summing to 2.1 min.", "BoltzTraP2, band interpolation and Boltzmann transport, 5 runs (5 atoms, 2 bands): from 6 s (180 irreducible k-points) to 75 s (3,159 irreducible k-points) on 4 vCPUs (Intel Xeon), summing to 1.8 min.", "BoltzTraP2, band interpolation and Boltzmann transport (5 atoms, 2 bands, 8,846 irreducible k-points): 5.8 min on 32 vCPUs (Intel Xeon).", "Together these used 3.9 vCPU-hours."]}}